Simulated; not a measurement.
{"formula": "Hf2V3Ga", "space_group": "R-3m", "property": "orbital make-up of the electronic states", "method": {"name": "r²SCAN, with Löwdin's projections of the states", "program": "our DFT code", "known_error": "In our tests on 61 crystals, our DFT code and VASP agreed within 0.05 eV on a centre and 1 point on a share nine times in ten, but another choice of orbitals often changes a share by 10 to 60% of itself, and typically moves a centre by 0.1 eV, or by 0.3 for an early metal's d and 0.7 for a metal's p."}, "notes": ["Our DFT code projects the states on free atoms' orbitals, made orthogonal by Löwdin's method, and our own script averages over energy, so counts and shares are approximate.", "A shell's centre is the mean energy of the middle 80% of its filled states, over all its element's atoms, and its marks are the means around their 10% and 90% points. Its count includes its share of the bonds, so a formally empty shell has one too.", "Energies are from the Fermi level, and states are counted down to −17 eV. A shell may have gaps between its marks, so its centre is a mean and needn't be a level. Weight in a distant band can pull a mark far out, and the centre too.", "Densities of states are of both spins, and are converged to about 5%, except beside narrow peaks and in dips. Those at the Fermi level are averaged over about 0.1 eV, so beside a steep edge they take in its tail.", "The rest of the states lies in shells that aren't named, such as most elements' outer s, or in no orbital, as between the atoms. Most metals' empty p shells aren't projected on, so their neighbours' counts and shares take in part of that weight.", "These states are calculated without spin–orbit coupling, which would split Hf 5d.", "The remaining notes are on the crystal's structure and ground state.", "r²SCAN can give a metal moments that are too large, or that the real one lacks, and can choose the wrong order."], "caution": "The crystal's structure or ground state is in some doubt; see the notes after the results.", "structure": {"cell": {"a": 5.185, "c": 12.969}, "sites": [["Hf", "6c", 0, 0, 0.3753], ["V", "9d", 0.5, 0, 0.5], ["Ga", "3a", 0, 0, 0]], "relaxed_in": "r²SCAN", "starting_structure": "a calculated one from the Alexandria database"}, "values": {"filled_shells": {"Hf 5d": {"electrons_per_atom": 3.0, "centre_eV": -1.56, "lower_mark_eV": -4.1, "upper_mark_eV": -0.3}, "V 3d": {"electrons_per_atom": 3.9, "centre_eV": -1.34, "lower_mark_eV": -3.0, "upper_mark_eV": -0.4}, "Ga 4s": {"electrons_per_atom": 1.2, "centre_eV": -7.18, "lower_mark_eV": -8.2, "upper_mark_eV": -3.5}, "Ga 4p": {"electrons_per_atom": 2.7, "centre_eV": -2.83, "lower_mark_eV": -4.8, "upper_mark_eV": -1.0}}, "states_at_the_fermi_level_per_eV_per_atom": 1.11, "mean_states_per_eV_per_atom_in_ranges_from_the_fermi_level": {"−1.5 to 0 eV": 1.35, "−0.3 to 0 eV": 1.09, "0 to 0.3 eV": 0.99, "0 to 1.5 eV": 0.82}, "shares_at_the_fermi_level_percent": {"V 3d": 46, "Hf 5d": 39, "Ga 4p": 3, "Ga 4s": 1, "the rest": 12}, "states_at_the_fermi_level_per_eV_per_atom_of_its_element": {"Hf 5d": 1.29, "V 3d": 1.01, "Ga 4s": 0.035, "Ga 4p": 0.22}}, "ground_state": {"method": "r²SCAN", "program": "our DFT code", "energy_above_hull_meV_per_atom": 40, "magnetic_order": "ferrimagnetic"}, "notes_on_the_results": {"notes": ["Within 1.5 eV of the Fermi level the density of states, per eV and atom and averaged over about 0.1 eV, is highest (1.78) at −1.00 eV. It stays above half of that from −1.88 to +0.72 eV, which reaches beyond those 1.5 eV. Within 1.5 eV of the Fermi level it is lowest (0.53) at +1.25 eV.", "The remaining notes are on the crystal's structure and ground state.", "A non-collinear magnetic order, of which none was calculated, is likely to be lower.", "In its magnetic order, a distortion strains the crystal by up to 0.9%, which is averaged out in the structure that is given."]}, "run_times": {"this_property": ["Our DFT code, r²SCAN single point with density of states (6 atoms, 8×8×8 k-mesh, 3,840-point k-mesh for the density of states, spin-polarised): 72 s on 16 vCPUs (AMD EPYC)."]}}